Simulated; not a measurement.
{"formula": "Cs2Li2ZrTe4", "space_group": "C222", "property": "effective masses", "method": {"name": "r²SCAN+rVV10 without spin–orbit coupling or phonons, as the bare bands' conductivity masses, averaged over each edge's carriers at 300 K", "program": "The DFT code and BoltzTraP2 26.3.1", "known_error": "In our tests against HSE06 with spin–orbit coupling, r²SCAN's mean masses were 8% off for the electrons of 12 semiconductors and 13% off for the holes of nine, which were mostly too light."}, "notes": ["A carrier's mass is the harmonic mean over directions.", "The distance to the next band is the least at one k-point, among the states within 0.1 eV of the edge.", "Spin–orbit coupling on its heavy atoms can change the masses markedly.", "Coordinates of k are in the reciprocal axes of the conventional cell.", "The remaining notes are on the crystal's structure and ground state.", "The gap in r²SCAN+rVV10 is typically 20 to 30% too narrow, by our tests."], "caution": "Some of these results are doubtful; see the notes after them.", "values": {"electron_mass_mₑ": 1.3, "electron_masses_by_direction_mₑ": {"along a": 0.77, "along c": 1.1, "along b": 5.8}, "electron_density_of_states_mass_mₑ": 2.2, "effective_density_of_conduction_states_at_300_K_per_cm3": 8e+19, "conduction_bottom_at": "near k = (0, 0.5, 0)", "distance_to_the_next_conduction_band_eV": 0.09, "hole_mass_mₑ": 0.78, "hole_masses_by_direction_mₑ": {"along b": 0.63, "along c": 0.8, "along a": 1.0}, "hole_density_of_states_mass_mₑ": 0.76, "effective_density_of_valence_states_at_300_K_per_cm3": 1.7e+19, "valence_top_at": "zone-boundary point k = (0, 0, 0.5)", "distance_to_the_next_valence_band_eV": 0.68}, "structure": {"cell": {"a": 6.704, "b": 14.946, "c": 6.697}, "sites": [["Cs", "4k", 0.25, 0.25, 0.2623], ["Li", "2a", 0, 0, 0], ["Li", "2c", 0.5, 0, 0.5], ["Zr", "2b", 0, 0.5, 0], ["Te", "8l", 0.2404, 0.398, 0.761]], "relaxed_in": "r²SCAN+rVV10", "starting_structure": "a calculated one, made by putting other elements into a structure from the Materials Project or the Crystallography Open Database and relaxing it with the learned potential PET-OMat"}, "ground_state": {"method": "r²SCAN+rVV10", "program": "dft", "energy_above_hull_meV_per_atom": 0, "magnetic_order": "none"}, "notes_on_the_results": {"notes": ["HSE06 puts the conduction bottom at zone-boundary point k = (0, 1, 0), so the electrons' masses may differ from these."]}, "run_times": {"this_property": ["r²SCAN+rVV10 single point with band energies, 2 runs (9 atoms, 36 k-points): 13 s (bands at 1 k-point) and 27 s (bands at 36 k-points) on 4 vCPUs (AMD EPYC).", "r²SCAN+rVV10 single point with band energies, 4 runs (9 atoms, 36 k-points): from 17 s (bands at 204 k-points) to 27 s (bands at 320 k-points) on 16 vCPUs (AMD EPYC), summing to 85 s.", "BoltzTraP2, band interpolation and Boltzmann transport (9 atoms, 6 bands, 458 irreducible k-points): 4 s on 4 vCPUs (Intel Xeon).", "Together these used 26 vCPU-minutes."]}}